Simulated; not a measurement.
{"formula": "Cs3La2ErTe6", "space_group": "C2/m", "property": "band gap", "method": {"name": "HSE06, without phonons or spin–orbit coupling, but for the values that name the coupling", "program": "our DFT code", "known_error": "In our tests on six semiconductors with 4f electrons in the core, HSE06's gap was narrower than the measured one, mostly an edge of absorption, by 0.35 eV on average and by up to 0.6."}, "notes": ["HSE06's band edges were sought on its k-mesh, at points where the ground state's bands lie at or near their edges, and where its own levels pointed to a narrower gap. So a place that symmetry doesn't fix is usually taken from those bands, and is only rough.", "Real 4f levels can lie within the gap, and absorb light below it.", "Coordinates of k are in the reciprocal axes of the conventional cell.", "The remaining notes are on the crystal's structure and ground state.", "Er is calculated as trivalent, with its 4f electrons held in the core, so their moment and levels are left out. Its PAW file is pslibrary's, regenerated with an added f projector that was set by agreement with VASP.", "The ground state's values with spin–orbit coupling are our DFT code's without it, plus the changes that VASP finds in r²SCAN, since our DFT code can't add it with our PAW files that hold 4f electrons in the core."], "caution": "The crystal's structure or ground state is in some doubt; see the notes after the results.", "values": {"band_gap_eV": 2.11, "gap_type": "indirect", "valence_top_at": "Γ", "conduction_bottom_at": "zone-boundary point k = (0, 1, 0)", "least_direct_gap_eV": 2.54, "least_direct_gap_at": "near k = (0.5, 0.35, −0.46)", "band_gap_with_spin_orbit_eV": 1.84, "least_direct_gap_with_spin_orbit_eV": 2.44}, "structure": {"cell": {"a": 8.035, "b": 13.917, "c": 9.251, "beta": 106.85}, "sites": [["Cs", "2a", 0, 0, 0], ["Cs", "4g", 0, 0.3287, 0], ["La", "4h", 0, 0.1662, 0.5], ["Er", "2d", 0, 0.5, 0.5], ["Te", "4i", 0.2463, 0, 0.697], ["Te", "8j", 0.2246, 0.3402, 0.6947]], "relaxed_in": "r²SCAN+rVV10", "starting_structure": "a calculated one from the Alexandria database"}, "ground_state": {"method": "r²SCAN+rVV10", "program": "our DFT code", "energy_above_hull_meV_per_atom": 6, "band_gap_eV": 1.78, "band_gap_with_spin_orbit_eV": 1.52, "magnetic_order_without_4f_moments": "none"}, "notes_on_the_results": {"notes": ["The gap with spin–orbit coupling is HSE06's, less the 0.27 eV that the coupling takes from the gap in VASP's r²SCAN on this structure. That is only an estimate, and may be too wide, since VASP's band edges weren't searched for. The least direct gap with it is estimated in the same way. The coupling can't be added in our DFT code, since our PAW files with 4f electrons in the core are only scalar-relativistic.", "The remaining notes are on the crystal's structure and ground state.", "The ground state's band edges weren't searched for again with spin–orbit coupling, so its gap with that may be too wide."]}, "run_times": {"this_property": ["Our DFT code, HSE06 single point with band energies (12 atoms, 3×3×3 k-mesh, bands at 7 k-points): 9.1 min on 16 vCPUs (Intel Xeon)."]}}